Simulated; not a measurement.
{"formula": "SrLa4Au5", "space_group": "P4/mmm", "property": "electric field gradients and quadrupole couplings", "method": {"name": "r²SCAN", "program": "dft", "known_error": "In our tests on 74 crystals, 83 quadrupole couplings of various elements lay typically 10% from the measured ones, and within 25% four times in five, though small ones can be far off."}, "notes": ["Spin–orbit coupling is left out, which can move the gradients at and beside Au. In our tests it moved some heavy elements' by next to nothing, and Bi's in Bi₂Se₃ by over half."], "caution": "Some of these results are doubtful; see the notes after them.", "structure": {"cell": {"a": 3.774, "c": 19.04}, "sites": [["Sr", "1a", 0, 0, 0], ["La", "2g", 0, 0, 0.2011], ["La", "2g", 0, 0, 0.4006], ["Au", "1d", 0.5, 0.5, 0.5], ["Au", "2h", 0.5, 0.5, 0.1101], ["Au", "2h", 0.5, 0.5, 0.3012]], "relaxed_in": "r²SCAN", "starting_structure": "a calculated one from the Alexandria database"}, "values": {"sites": null}, "ground_state": {"method": "r²SCAN", "program": "dft", "energy_above_hull_meV_per_atom": 55, "magnetic_order": "none"}, "notes_on_the_results": {"notes": ["The gradients are for atoms at rest. Vzz is the tensor's principal value of largest size, in 10²¹ V/m², and η its asymmetry. C_Q is the size of eQVzz/h, for ¹⁹⁷Au, which has spin 3/2 and Q = +547 mb (Stone, IAEA, INDC(NDS)-0833, 2021). A site's number counts its element's sites in the structure's order. None is given as a value, since a gradient at Au didn't settle.", "The gradient at Au1 didn't settle, since its Vzz of about +0.06 changes by 0.11 on a coarser mesh of k-points.", "At Au2, Vzz = −1.39 along c and η = 0, so ¹⁹⁷Au has C_Q = 18.3 MHz and its NQR line at 9.17 MHz.", "At Au3, Vzz = −2.18 along c (towards a neighbouring Au) and η = 0, so ¹⁹⁷Au has C_Q = 28.8 MHz and its NQR line at 14.4 MHz.", "By Löwdin's projections, Au2's d orbitals hold 9.63 electrons, and dxy + dx²−y² − (dxz + dyz)/2 − dz² is 0.00, with z along the axis of Vzz; Au3's d orbitals hold 9.60 electrons, and dxy + dx²−y² − (dxz + dyz)/2 − dz² is 0.00, with z along the axis of Vzz. These counts move charge from anions to cations, so they compare only between sites with like neighbours, and to about 0.03 electron. A positive imbalance makes Vzz more positive, but uneven p orbitals, which aren't counted, often outweigh it.", "Vzz at other sites: Sr −1.58, La1 −0.61, La2 −0.07. Vzz at La2 is unsure, since it changes much with the k-points.", "At another element's site that isn't called unsure, a coarser mesh of k-points may change the gradient by up to a quarter, or by 0.04 × 10²¹ V/m² where it is small."]}, "run_times": {"this_property": ["r²SCAN single point with electric field gradients, 2 runs (10 atoms, 800 eV cutoff): 41 s (676 k-points) and 98 s (1,350 k-points) on 16 vCPUs (AMD EPYC).", "r²SCAN single point (10 atoms, 324 k-points): 35 s on 4 vCPUs (AMD EPYC).", "Together these used 39 vCPU-minutes."]}}